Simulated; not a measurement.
{"formula": "CuMn2InSe4", "space_group": "I-42m", "property": "band gap and magnetic moments under pressure", "method": {"name": "r²SCAN+rVV10, from cells of slightly less and more volume with the shape and atoms relaxed, at 0 K", "program": "dft", "known_error": "In our tests of r²SCAN on nine mostly stiff crystals without moments, the gap's dE/d ln V was on average 1.0 eV from the measured one and its dE/dP 7 meV per GPa, though a soft crystal's error per GPa can be many times that, and those tests say nothing of a magnet's slopes."}, "notes": ["The remaining notes are on the crystal's structure and ground state.", "Without a U, the gap in r²SCAN+rVV10 of a compound with moments on an open d shell can be several times too narrow.", "r²SCAN+rVV10 can choose the wrong magnetic order, or give one to a crystal that really has none."], "values": {"gap_slope_with_pressure_meV_per_GPa": 52.2, "gap_slope_with_log_volume_eV": -3.08, "least_direct_gap_slope_with_log_volume_eV": -3.12, "log_moment_slope_with_log_volume": 0.23, "hydrostatic_bulk_modulus_GPa": 59.0}, "structure": {"cell": {"a": 5.783, "c": 11.627}, "sites": [["Cu", "2a", 0, 0, 0], ["Mn", "4d", 0, 0.5, 0.25], ["In", "2b", 0, 0, 0.5], ["Se", "8i", 0.2359, 0.2359, 0.1246]], "relaxed_in": "r²SCAN+rVV10", "starting_structure": "a calculated one from the Alexandria database"}, "ground_state": {"method": "r²SCAN+rVV10", "program": "dft", "energy_above_hull_meV_per_atom": 17, "band_gap_eV": 1.2, "magnetic_order": "antiferromagnetic"}, "notes_on_the_results": {"notes": ["With 2% less and more volume (steps of 0.02 in ln V), and the shape and atoms relaxed, in the same magnetic order, the pressure changes by +1.23 and −1.13 GPa, which is a bulk modulus of 59.0 GPa. Each 1% of volume changes a by 0.35% and c by 0.29%.", "The r²SCAN+rVV10 gap changes by +62 meV when squeezed and by −61 meV when stretched, so dE/d ln V is −3.08 eV and dE/dP is 52.2 meV per GPa.", "The least direct gap changes by +63 meV when squeezed and by −62 meV when stretched, so its dE/d ln V is −3.12 eV and its dE/dP is 52.8 meV per GPa.", "The integral of the spin density's size, which is 1.17 μB per atom, changes by −0.47% when squeezed and by +0.44% when stretched, so d ln m/d ln V is 0.23."]}, "run_times": {"this_property": ["r²SCAN+rVV10 relaxation in a fixed cell, 5 runs (8 atoms, 200 k-points, spin-polarised): from 14 s to 30 s (both of those: 1 step) on 16 vCPUs (AMD EPYC), summing to 1.9 min.", "r²SCAN+rVV10 single point with band energies, 3 runs (8 atoms, 200 k-points, bands at 45 k-points, spin-polarised): 11 to 21 s each on 16 vCPUs (AMD EPYC), summing to 48 s.", "Together these used 44 vCPU-minutes."]}}